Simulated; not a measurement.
{"formula": "CaCoP2O7", "space_group": "P-1", "property": "effective masses", "method": {"name": "r²SCAN+U without spin–orbit coupling or phonons, as the bare bands' conductivity masses, averaged over each edge's carriers at 300 K", "program": "The DFT code and BoltzTraP2 26.3.1"}, "notes": ["A carrier's mass is the harmonic mean over directions.", "The distance to the next band is the least at one k-point, among the states within 0.1 eV of the edge.", "The moments are held in their order, which a real crystal may have lost at 300 K. Another order, even of nearly the same energy, can halve or double a heavy mass.", "Values are capped at 50 mₑ. A heavier mass is only rough, and the interpolation's noise can make it far too light.", "These masses can depend strongly on the U, and with the same U two codes differed by a quarter in one of our tests. Real carriers in such a crystal may hop as small polarons, which are left out.", "The remaining notes are on the crystal's structure and ground state.", "A crystal with this formula and space group has been made, but this one began from another, predicted structure, and needn't have the same arrangement of atoms.", "In our tests on oxides, the gap in r²SCAN with a U missed measured ones by 0.5 eV on average, and was about as often too wide as too narrow.", "r²SCAN+U can choose the wrong magnetic order, or give one to a crystal that really has none."], "caution": "Some of these results are doubtful; see the notes after them.", "values": {"electron_mass_mₑ": "over 50", "electron_masses_by_direction_mₑ": {"at 9° from [1−1−1]": "over 50", "at 14° from [111]": "over 50", "at 16° from [01−1]": "over 50"}, "electron_density_of_states_mass_mₑ": 29, "effective_density_of_conduction_states_at_300_K_per_cm3": 3.9e+21, "distance_to_the_next_conduction_band_of_its_spin_eV": 0.03, "hole_mass_mₑ": 12, "hole_masses_by_direction_mₑ": {"at 10° from a": 5.9, "at 14° from [01−1]": 14, "at 20° from [1−1−1]": "over 50"}, "hole_density_of_states_mass_mₑ": 8.3, "effective_density_of_valence_states_at_300_K_per_cm3": 6e+20, "distance_to_the_next_valence_band_of_its_spin_eV": 0.06}, "structure": {"cell": {"a": 6.565, "b": 6.462, "c": 6.544, "alpha": 83.16, "beta": 65.98, "gamma": 87.56}, "sites": [["Ca", "2i", 0.1914, 0.3694, 0.2634], ["Co", "2i", 0.225, 0.8505, 0.9001], ["P", "2i", 0.2544, 0.3585, 0.7666], ["P", "2i", 0.3252, 0.8729, 0.3617], ["O", "2i", 0.1326, 0.1777, 0.9474], ["O", "2i", 0.1383, 0.4383, 0.6179], ["O", "2i", 0.1509, 0.8786, 0.6008], ["O", "2i", 0.2565, 0.7643, 0.2071], ["O", "2i", 0.3025, 0.5268, 0.8869], ["O", "2i", 0.4328, 0.0857, 0.2514], ["O", "2i", 0.482, 0.27, 0.6009]], "relaxed_in": "r²SCAN+U (U = 2.3 eV on Co)", "starting_structure": "a calculated one from the Open Quantum Materials Database"}, "ground_state": {"method": "r²SCAN+U", "program": "dft", "energy_above_hull_meV_per_atom": 5, "magnetic_order": "antiferromagnetic"}, "notes_on_the_results": {"notes": ["Electrons: 410 mₑ at 9° from [1−1−1], 1200 at 14° from [111] and 9500 at 16° from [01−1], with a harmonic mean of 880. Their density-of-states mass, with all bands and valleys, is 28.7 mₑ. At the edge's own wavevector, the next band of its spin lies 0.04 eV higher. Among the states within 0.1 eV of the edge, that vertical distance falls to about 0.03 eV.", "Holes: 5.90 mₑ at 10° from a, 14.0 at 14° from [01−1] and 61 at 20° from [1−1−1], with a harmonic mean of 11.6. Their density-of-states mass, with all bands and valleys, is 8.32 mₑ. At the edge's own wavevector, the next band of its spin lies 0.23 eV lower. Among the states within 0.1 eV of the edge, that vertical distance falls to about 0.06 eV.", "The magnetic cell is twice as large as the crystal's primitive cell. That folds the bands, so the next band can be the same one, brought from another wavevector.", "The remaining notes are on the crystal's structure and ground state.", "The crystal lies 5 meV per atom above another structure of this formula, one built by analogy with a form of CaCuP₂O₇, in space group P2_1/c."], "on_the_method": {"known_error": "We have no test on magnets or on bands as narrow as its electrons' and holes', whose masses depend strongly on the functional and the U, and whose real carriers often hop as small polarons."}}, "run_times": {"this_property": ["r²SCAN+U single point with band energies, 6 runs (44 atoms, 90 k-points, spin-polarised): from 67 s (bands at 62 k-points) to 3.1 min (bands at 160 k-points) on 16 vCPUs (AMD EPYC), summing to 14 min.", "BoltzTraP2, band interpolation and Boltzmann transport (44 atoms, 16 bands, 229 irreducible k-points): 5 s on 4 vCPUs (AMD EPYC).", "Together these used 3.8 vCPU-hours."]}}